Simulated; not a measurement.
{"material": "amorphous La₄₉Ti₂₃Zr₁₆Sc₁₂ oxide", "nominal_atomic_percent": {"La": 18.18, "O": 62.89, "Sc": 4.45, "Ti": 8.53, "Zr": 5.94}, "how_its_cells_were_made": "The learned potential PET-MAD-S 1.6 cooled 6 melts of about 100 atoms (starting temperature 3500 to 4000 K) at 77 to 88 K/ps, with its pressure corrected to DFT's, to 45% of their starting temperature, and then to 300 K in a few ps. VASP, in r²SCAN+rVV10 without spin, then relaxed each glass's atoms and volume at 0 K. Springs kept the hot anions from pairing. So fast a quench leaves more disorder than a real glass has, and the composition may really crystallise or unmix.", "cell": "Number 4 of 6. One cell's values scatter about the glass's.", "atoms_in_the_cell": {"La": 19, "O": 64, "Sc": 5, "Ti": 8, "Zr": 6}, "structure": {"method": "A learned potential's quench, last relaxed in r²SCAN+rVV10 by our DFT code.", "cubic_cell_side_angstrom": 11.27, "positions_angstrom": {"La": [[11.11, 4.41, 2.82], [6.22, 6.92, 2.11], [4.9, 10.07, 7.48], [1.82, 2.25, 5.03], [10.84, 7.95, 2.9], [2.77, 9.73, 2.42], [8.94, 7.26, 11.11], [6.46, 3.73, 8.03], [0.88, 4.03, 10.23], [8.66, 8.92, 7.23], [3.15, 5.1, 7.38], [0.48, 7.4, 8.4], [2.79, 7.57, 10.91], [10.32, 2.26, 7.2], [5.0, 3.4, 3.98], [8.53, 3.72, 0.53], [7.83, 0.85, 9.95], [4.79, 3.73, 11.25], [1.46, 10.5, 6.93]], "O": [[1.99, 5.96, 9.25], [8.87, 4.4, 6.74], [7.05, 10.48, 6.12], [6.98, 10.93, 0.75], [6.51, 8.05, 7.31], [1.31, 6.39, 3.62], [11.21, 4.55, 7.81], [1.66, 2.33, 7.55], [6.5, 10.5, 9.23], [3.71, 3.3, 5.98], [4.75, 9.13, 5.27], [2.5, 3.75, 3.1], [4.79, 4.92, 2.17], [6.17, 1.0, 4.16], [3.25, 0.32, 8.74], [10.15, 6.12, 1.61], [8.14, 10.84, 3.34], [6.81, 3.24, 5.53], [3.89, 7.5, 1.84], [2.58, 2.61, 0.18], [7.4, 5.57, 0.8], [5.39, 1.38, 7.27], [4.69, 0.91, 0.12], [7.76, 5.85, 9.11], [8.92, 1.41, 5.06], [1.12, 6.28, 6.23], [0.21, 0.63, 5.56], [10.01, 9.38, 5.35], [9.84, 6.74, 7.25], [5.34, 5.79, 7.31], [1.84, 0.37, 1.36], [10.9, 3.16, 0.69], [2.1, 5.4, 0.78], [9.64, 10.79, 11.16], [10.46, 5.91, 9.92], [6.46, 5.63, 4.38], [6.57, 8.0, 10.93], [6.38, 2.37, 1.88], [6.89, 8.15, 4.13], [4.55, 8.51, 9.29], [4.07, 3.29, 8.74], [1.23, 8.41, 1.33], [1.18, 9.53, 9.33], [8.99, 1.38, 1.52], [8.05, 1.74, 7.76], [10.57, 10.61, 2.48], [9.85, 8.76, 9.33], [1.55, 9.0, 4.41], [8.68, 8.68, 1.7], [3.73, 6.52, 4.86], [0.64, 1.97, 2.82], [5.17, 10.25, 2.46], [3.09, 0.49, 6.12], [0.56, 0.7, 10.42], [9.8, 5.91, 4.57], [3.51, 9.84, 0.07], [4.75, 5.75, 10.1], [10.33, 11.14, 8.14], [9.44, 3.45, 9.39], [8.66, 3.67, 3.19], [11.21, 3.73, 5.27], [2.45, 8.31, 6.9], [6.76, 2.94, 10.24], [3.87, 1.5, 2.72]], "Sc": [[5.62, 7.2, 5.58], [5.54, 9.74, 10.82], [2.63, 0.29, 10.7], [7.93, 1.74, 3.18], [11.01, 1.03, 1.07]], "Ti": [[10.88, 10.42, 9.71], [2.32, 2.13, 1.92], [8.68, 10.47, 1.55], [3.49, 1.82, 7.67], [10.79, 5.36, 6.11], [5.43, 0.75, 1.7], [2.2, 7.51, 5.23], [9.43, 5.11, 8.6]], "Zr": [[6.23, 10.0, 4.2], [2.92, 5.8, 2.5], [5.91, 7.01, 9.12], [7.03, 1.22, 6.1], [10.07, 11.06, 4.39], [8.13, 4.71, 4.82]]}}, "density": {"method": "The volume that VASP's r²SCAN+rVV10 gave after the learned potential's quench.", "known_error": "It was 4% from the measured density (root mean square) in 45 oxide glasses and dense films.", "g_per_cm3": 5.59}, "thermal_conductivity": {"method": "Calculated by the harmonic theory of Allen and Feldman, in r²SCAN+rVV10 without spin, by our plane-wave PAW DFT code. That relaxed the cell's atoms again at its volume, to 0.003 eV/Å, and found its force constants by perturbation theory, at 500 eV and Γ. They were interpolated to 4×4×4 wavevectors, with the long-ranged forces of the Born charges. A mode's diffusivity sums its couplings to the others by the heat flux, and we gave that sum's delta function a Gaussian's standard deviation of 0.98 meV, which is four spacings of the lower half of the modes. The modes have Bose–Einstein statistics, and the structure is frozen at every temperature. Anharmonicity, the long free paths of sound waves, any electrons' heat and a film's interfaces are left out.", "known_error": "It usually reads low, and it failed its check on films. For about 55 bulk oxide glasses at room temperature, it gave a median 0.8 of the measured value, and 0.65 to 1.1 for eight in ten. About a quarter of those were measured as diffusivities, which we multiplied by our own heat capacities. For 19 oxide and nitride films the median was 0.8 too, but that range was 0.5 to 1.6, and it predicted the changes between one laboratory's films no better than assuming none. In–Zn and In–Ga–Zn oxides read 0.45 to 0.75, and no oxide of Hf or Zr could be checked. Other temperatures are nearly unchecked, and the cold values can be much lower still, as Si₃N₄'s was at 100 K.", "at_300_k_w_per_m_k": 0.841, "along_x_y_and_z_at_300_k_w_per_m_k": [0.852, 0.834, 0.837], "by_temperature_w_per_m_k": {"100 K": 0.409, "150 K": 0.578, "200 K": 0.699, "250 K": 0.783, "300 K": 0.841, "400 K": 0.912, "500 K": 0.95, "600 K": 0.973}}, "dielectric_response": {"method": "Perturbation theory in r²SCAN+rVV10 by our DFT code, on a shifted 2×2×2 mesh, with the ions' part from the harmonic modes at Γ. One soft mode can dominate that part in a cell.", "known_error": "These weren't themselves checked against measurements. In 356 oxide cells both constants were a median 2% above those of a method in VASP, whose static constant erred by about 25% against measured oxides. That one was 1.6 to 1.8 times too high for five of nine films with much La or Zr, and only 0.4 to 0.6 of the four highest measured constants, those of Nb₂O₅, SrTa₂O₆, LaLuO₃ and a bismuth borate.", "electronic_dielectric_constant": 4.55, "static_dielectric_constant": 28.5, "mean_born_charges_e": {"La": 4.21, "O": -2.58, "Sc": 3.77, "Ti": 4.63, "Zr": 4.89}}, "run_times": ["r²SCAN+rVV10 relaxation, perturbation theory with a field and Allen–Feldman sums in our DFT code (102 atoms): 661 s on 16 vCPUs (AMD EPYC)."]}